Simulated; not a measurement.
{"property": "formation energy and charge levels of a defect in a 2D semiconductor or insulator", "host": "monolayer WS₂ (2H)", "formula": "WS2", "defect": "an adatom of Ru", "symbol": "Ru_ad", "series": ["Adatoms on monolayer WS₂, with what is put in changing", "Monolayers with Ru as an adatom, with the host changing"], "method": "Plane-wave PAW DFT in our DFT code, on a free-standing monolayer that repeats only in its plane, with no symmetry and no vibrations. r²SCAN+rVV10 made 92 rough relaxations in a cell of 48 sites at one k-point, from different sites, remade bonds, random moves and net spins, and from the lowest neutral shapes among 120 relaxations in the learned potential PET-MAD and in another. r²SCAN+rVV10 relaxed the lowest few at each charge in the main cell of 108 sites at Γ, and HSE06, which has no dispersion here, relaxed the lowest few of those, and each charge's shape at the next. r²SCAN+rVV10 also tried HSE06's lowest. rev-vdW-DF2 relaxed only r²SCAN+rVV10's lowest, or failing that HSE06's. Each of these three functionals has its own lattice, which is held. Forces were brought under 0.025 eV/Å. The charges from −2 to +2 were tried. The screened hybrid is a single point on HSE06's structure. It is r²SCAN with a share of exact exchange that follows the sheet's calculated screening, from 7% at short range to 100% at long range. Spin–orbit coupling is only in the values that name it, which are single points with any moment along the normal. Each listed charge's lowest state in the main cell was tested by our DFT code's search for lower electronic states. A charged cell is corrected to a lone defect by our own form of the dielectric-slab correction (after Komsa and others, Phys. Rev. X 4, 031044), with r²SCAN+rVV10's static polarisabilities and the far atoms' potentials.", "lab_check_and_known_error": "This kind missed its lab check for levels, sites and ionisation energies, and passed it for the type of doping. The levels were measured by tunnelling in Mo and W dichalcogenides on substrates, while these sheets are free, and are themselves uncertain by 0.1 to 0.35 eV. With spin–orbit shifts added, HSE06's one-electron levels missed 21 measured depths by 0.30 eV on average (14% of the gap, against a mark of 10%), mostly by being shallower, and ordered 87% of clearly different pairs rightly. Its charge transition levels missed 12 by 0.29 eV (15%), the screened hybrid's by 0.27 (14%), and both ordered only 55% rightly. HSE06 had the measured type of doping in 24 of 26 cases, and the site, shape or spin in 10 of 14, some of them measured on thicker crystals, and two hosts' ionisation energies missed by 3% on average. Before doubtful measurements were set aside those were 25 of 29, 10 of 15 and, for three hosts, 6%. No formation energy was checked against a measurement. In r²SCAN+rVV10, and mostly in Mo and W dichalcogenides, a cell about twice as large moved formation energies and levels by 0.02 eV on average (under 1% of the mean energy or gap), though a shallow carrier's can move by 0.2. In that functional VASP repeated 49 formation energies to 0.02 eV on average (0.7% of their mean size), and 99 levels to under 0.01 eV (0.3% of the gap). In 59 cases from across this kind, a search with three times the starts found an HSE06 state that was over 0.1 eV lower (4% of a typical gap) at 10 of 195 charges, by up to 0.85 eV, though at none in a Mo or W dichalcogenide.", "definitions": "A defect counts as named while its guests stay near their sites and no other atom leaves its own by most of a bond. Other defects of the same atoms, such as swaps, weren't searched in full. Charge transition levels are thermodynamic, between the lowest shapes and spins found at each charge, and include the weakly screened energy of charging a sheet in vacuum. Of the band gaps, only the screened hybrid's and G₀W₀'s have that energy too, so a level just beyond another method's edge (a negative depth) can be inside a free sheet's gap. The screened hybrid's depths can be a few tenths of an eV too large, as its gap is mostly wider than G₀W₀'s and lacks spin–orbit coupling. A substrate or a dielectric would narrow the gap, and make donors and acceptors shallower. A carrier spreads over the cell if its mean weight on the outer half of the atoms is over 60% of that on all. A charge that is only such a carrier isn't counted, and a method that doesn't hold a charge has no value for its levels. A defect that is positive at mid-gap acts as a donor, and one that is negative as an acceptor, while a neutral one may still be a deep trap. There two charges are given where a level lies within 0.1 eV, and a neutral defect's spread carrier counts as given up. The screening length is 2π times the in-plane polarisability. One-electron levels are Kohn–Sham eigenvalues above that method's valence band, aligned by the far atoms with no charge correction. They're among the ten bands on either side of the last filled one, less those that spread over the cell. Without spin or spin–orbit coupling each holds two electrons. HSE06's solid reservoirs have r²SCAN+rVV10's cells, which are scaled to its own minimum unless they hold layers, chains or molecules. In a limit that is rich in one of the host's elements, the monolayer sets the other's, and no further compound is considered. A method in which the monolayer is unstable against its elements has no such limits. Heights count from the bent sheet, and nearest atoms are in Å from the defect's middle, with z along the normal. Moments are Hirshfeld's. A small v is a vacancy.", "notes": ["HSE06 suits metals poorly, so its formation energies that rest on metallic Ru are less sure, though the levels don't rest on that. In HSE06, r²SCAN+rVV10 and rev-vdW-DF2 that metal has a cohesion of about 5.3, 6.7 and 7.2 eV an atom.", "At the charge +2, HSE06 didn't hold a further hole at the defect.", "In r²SCAN+rVV10 the level to the charge -2 lies well inside the conduction band, and isn't listed."], "host_values": {"lattice_constants_Å": {"HSE06": [3.159], "r²SCAN+rVV10": [3.17], "rev-vdW-DF2": [3.173]}, "bonds_in_HSE06_Å": {"W–S": [2.4]}, "band_gap_eV": {"HSE06": 2.36, "screened hybrid": 2.93, "r²SCAN+rVV10": 1.97, "rev-vdW-DF2": 1.86, "r²SCAN+rVV10 with spin–orbit coupling": 1.71, "G₀W₀ from r²SCAN, on HSE06's structure": 2.7}, "valence_band_from_the_vacuum_eV": {"HSE06": -6.11, "screened hybrid": -6.43, "r²SCAN+rVV10": -5.95, "rev-vdW-DF2": -5.93, "r²SCAN+rVV10 with spin–orbit coupling": -5.72}, "static_screening_length_in_r²SCAN+rVV10_Å": 37.7, "formation_energy_eV_per_formula_unit": {"HSE06": -2.74, "r²SCAN+rVV10": -2.55, "rev-vdW-DF2": -2.49}}, "formation_energy_when_neutral_eV": {"from hcp Ru": {"HSE06": 3.6, "r²SCAN+rVV10": 4.14, "rev-vdW-DF2": 4.28}}, "energy_released_as_the_free_neutral_atom_joins_the_sheet_eV": {"HSE06": 1.68, "r²SCAN+rVV10": 2.53, "rev-vdW-DF2": 2.88}, "charge_with_the_Fermi_level_at_mid_gap": {"HSE06": "0", "screened hybrid": "0", "r²SCAN+rVV10": "0", "rev-vdW-DF2": "0"}, "charges_stable_within_the_gap": {"HSE06": [1, 0, -1], "screened hybrid": [1, 0, -1]}, "charge_transition_levels": [{"transition": "(+1/0)", "from_the_vacuum_eV": {"HSE06": -5.19, "screened hybrid": -5.35, "r²SCAN+rVV10": -5.43, "rev-vdW-DF2": -5.66, "r²SCAN+rVV10 with spin–orbit coupling": -5.44}, "above_the_valence_band_eV": {"HSE06": 0.93, "screened hybrid": 1.08, "r²SCAN+rVV10": 0.52, "rev-vdW-DF2": 0.27, "r²SCAN+rVV10 with spin–orbit coupling": 0.29}, "below_the_conduction_band_eV": {"HSE06": 1.44, "screened hybrid": 1.84, "r²SCAN+rVV10": 1.46, "rev-vdW-DF2": 1.59, "r²SCAN+rVV10 with spin–orbit coupling": 1.42}}, {"transition": "(0/-1)", "from_the_vacuum_eV": {"HSE06": -3.95, "screened hybrid": -4.08, "r²SCAN+rVV10": -4.18, "rev-vdW-DF2": -4.45, "r²SCAN+rVV10 with spin–orbit coupling": -4.18}, "above_the_valence_band_eV": {"HSE06": 2.16, "screened hybrid": 2.35, "r²SCAN+rVV10": 1.77, "rev-vdW-DF2": 1.48, "r²SCAN+rVV10 with spin–orbit coupling": 1.55}, "below_the_conduction_band_eV": {"HSE06": 0.2, "screened hybrid": 0.58, "r²SCAN+rVV10": 0.2, "rev-vdW-DF2": 0.39, "r²SCAN+rVV10 with spin–orbit coupling": 0.16}}], "agreement_of_the_methods": "HSE06, r²SCAN+rVV10 and rev-vdW-DF2 agree on the sign of the formation energy from the elements, and span 0.68 eV, or 16% of the largest. HSE06, screened hybrid, r²SCAN+rVV10 and rev-vdW-DF2 agree on its charge at mid-gap. From the vacuum, the 4 functionals' (+1/0) levels span 0.47 eV, or 20% of HSE06's gap. From the vacuum, the 4 functionals' (0/-1) levels span 0.50 eV, or 21% of HSE06's gap.", "states": [{"charge": 1, "method": "HSE06", "net_spin_μB": 3, "structure": "One Ru lies 1.45 Å beyond the sheet's outer plane of atoms, in line with a site of W along the normal, with 3 S at 2.37 Å and 1 W at 3.01 Å.", "largest_moments_μB": ["Ru 2.38", "S 0.09", "S 0.09", "S 0.09"], "Bader_charges_e": ["Ru +0.59"], "one_electron_levels_in_the_gap_eV": {"HSE06": ["2.20: up, empty, 37% on W, 33% on S, 30% on Ru", "1.81: down, empty, 42% on Ru, 32% on S, 26% on W", "1.99 (×2): down, empty, 40% on Ru, 30% on S, 30% on W"], "r²SCAN+rVV10 with spin–orbit coupling": ["0.84: empty", "1.02: empty", "1.08: empty", "1.53: empty"]}, "charge_correction_eV": 0.91, "nearest_atoms": ["Ru 0.00 0.00 3.02", "S 0.00 1.87 1.57", "S 1.62 -0.94 1.57", "S -1.62 -0.94 1.57", "W 0.00 0.00 0.01"]}, {"charge": 0, "method": "HSE06", "net_spin_μB": 2, "structure": "One Ru lies 1.23 Å beyond the sheet's outer plane of atoms, in line with a site of W along the normal, with 3 S at 2.27 Å and 1 W at 2.73 Å.", "largest_moments_μB": ["Ru 1.49", "W 0.21"], "Bader_charges_e": ["Ru +0.32"], "one_electron_levels_in_the_gap_eV": {"HSE06": ["0.23 (×2): up, filled, 41% on Ru, 32% on W, 28% on S", "0.42: up, filled, 35% on Ru, 34% on S, 32% on W", "0.13 (×2): down, filled, 47% on Ru, 28% on W, 25% on S", "0.78: down, filled, 37% on Ru, 34% on S, 29% on W", "2.14 (×2): down, empty, 38% on W, 33% on S, 29% on Ru"], "r²SCAN+rVV10 with spin–orbit coupling": ["0.10 (×3): filled", "0.28: filled", "0.49: filled", "1.24 (×2): empty"]}, "nearest_atoms": ["Ru 0.00 0.00 2.84", "S 0.00 1.94 1.66", "S 1.68 -0.97 1.66", "S -1.68 -0.97 1.66", "W 0.00 0.00 0.12"]}, {"charge": -1, "method": "HSE06", "net_spin_μB": 1, "structure": "One Ru lies 1.13 Å beyond the sheet's outer plane of atoms, in line with a site of W along the normal, with 3 S at 2.19 (×2) and 2.24 Å and 1 W at 2.67 Å.", "largest_moments_μB": ["Ru 0.79", "W 0.10"], "Bader_charges_e": ["Ru +0.17"], "one_electron_levels_in_the_gap_eV": {"HSE06": ["0.22 (×2): up, filled, 41% on Ru, 32% on W, 28% on S", "0.74: up, filled, 42% on Ru, 29% on S, 29% on W", "0.81: up, filled, 36% on Ru, 35% on S, 29% on W", "1.04: up, filled, 42% on Ru, 30% on W, 27% on S", "0.42: down, filled, 54% on Ru, 26% on S, 20% on W", "0.50: down, filled, 56% on Ru, 25% on S, 19% on W", "0.99: down, filled, 36% on S, 35% on Ru, 29% on W", "1.33: down, filled, 38% on Ru, 34% on W, 28% on S", "2.29: down, empty, 39% on W, 33% on S, 28% on Ru"], "r²SCAN+rVV10 with spin–orbit coupling": ["0.13: filled", "0.21: filled", "0.30: filled", "0.41: filled", "0.54: filled", "0.61: filled", "0.71: filled", "0.81: filled", "1.04: filled", "1.41: empty"]}, "charge_correction_eV": 0.76, "nearest_atoms": ["Ru 0.00 0.00 2.74", "S 1.70 -0.89 1.68", "S -1.70 -0.89 1.68", "S 0.00 1.97 1.67", "W 0.00 0.03 0.07"]}], "lowest_neutral_shapes_of_the_search": [{"method": "r²SCAN+rVV10, roughly, in the small cell", "above_the_lowest_eV": 0.0, "net_spin_μB": 2, "structure": "One Ru lies 1.19 Å beyond the sheet's outer plane of atoms, in line with a site of W along the normal, with 3 S at 2.25 Å and 1 W at 2.72 Å."}, {"method": "r²SCAN+rVV10, roughly, in the small cell", "above_the_lowest_eV": 0.91, "net_spin_μB": 2, "structure": "One Ru lies 0.96 Å beyond the sheet's outer plane of atoms, in a hollow, with 3 S at 2.21 Å and 3 W at 3.07 Å."}, {"method": "r²SCAN+rVV10, roughly, in the small cell", "above_the_lowest_eV": 0.98, "net_spin_μB": 2, "structure": "One Ru lies 1.64 Å beyond the sheet's outer plane of atoms, in a hollow, with 3 S at 2.35, 2.40 and 2.42 Å."}], "run_times": ["r²SCAN+rVV10 single point in our DFT code (48 atoms): 13 s on 4 vCPUs (AMD EPYC).", "r²SCAN+rVV10 rough relaxations of the search, up to eight in turn, in our DFT code, 17 runs (49 atoms): 80 to 3,110 s each on 4 vCPUs (AMD EPYC, Intel Xeon).", "relaxations with a learned potential, and not DFT (49 atoms): 7 s on one shared H100.", "relaxations with the learned potential PET-MAD, and not DFT (49 atoms): 118 s on 16 vCPUs (AMD EPYC).", "r²SCAN+rVV10 single point in our DFT code, 5 runs (108 to 109 atoms): 21 to 102 s each on 16 vCPUs (AMD EPYC, Intel Xeon).", "r²SCAN+rVV10 relaxation in our DFT code, 8 runs (109 atoms): 72 to 565 s each on 16 vCPUs (AMD EPYC, Intel Xeon).", "HSE06 single point in our DFT code (108 atoms): 15 s on one H200.", "HSE06 relaxation in our DFT code, 6 runs (109 atoms): 14 to 24 s each on one H200.", "HSE06 search for a lower electronic state in our DFT code, 3 runs (109 atoms): 28 to 31 s each on one H200.", "r²SCAN+rVV10 search for a lower electronic state in our DFT code, 3 runs (109 atoms): 101 to 251 s each on 16 vCPUs (AMD EPYC, Intel Xeon).", "screened hybrid single point in our DFT code (108 atoms): 20 s on one H200.", "screened hybrid single point with a search for a lower electronic state in our DFT code, 3 runs (109 atoms): 62 to 71 s each on one H200.", "rev-vdW-DF2 single point in our DFT code (108 atoms): 19 s on 16 vCPUs (AMD EPYC).", "rev-vdW-DF2 relaxation with a search for a lower electronic state in our DFT code, 3 runs (109 atoms): 157 to 242 s each on 16 vCPUs (Intel Xeon).", "r²SCAN+rVV10 spin–orbit single point in our DFT code (108 atoms): 9 s on one H200.", "r²SCAN+rVV10 spin–orbit single point with a search for a lower electronic state in our DFT code, 3 runs (109 atoms): 20 to 24 s each on one H200."]}